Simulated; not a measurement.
{"formula": "Li2MoO4", "space_group": "R-3", "property": "relaxed structure and ground state", "method": {"name": "rVV10", "program": "VASP 6.6.1", "in_general": "The crystal is relaxed with density functional theory in VASP, a plane-wave PAW code, using rVV10, a nonlocal van der Waals functional, with spin. DFT starts from a learned potential's guess (PET-MAD or PET-OMat) where that lies near the starting structure, and from the starting structure too where the guess goes far. A few collinear magnetic orders are tried wherever a moment survives, and the relaxation keeps the starting symmetry unless such an order lowers it. All this is at 0 K, for perfectly ordered crystals, without zero-point energy, spin–orbit coupling or a Hubbard U. VASP gives the energies, forces and stresses, and our own optimiser moves the atoms and the cell, with the stress corrected for the finite cutoff."}, "values": {"volume_Å3_per_atom": 13.6, "density_g_per_cm3": 3.03, "formation_energy_eV_per_atom": -2.341, "band_gap_eV": 4.2, "least_direct_gap_eV": 4.24, "magnetic_order": "none"}, "structure": {"cell": {"a": 14.366, "c": 9.587}, "sites": [["Li", "18f", 0.0193, 0.2115, 0.4141], ["Li", "18f", 0.0237, 0.2144, 0.0847], ["Mo", "18f", 0.0198, 0.2148, 0.7493], ["O", "18f", 0.0008, 0.3287, 0.7484], ["O", "18f", 0.0885, 0.2139, 0.5939], ["O", "18f", 0.0905, 0.2153, 0.9041], ["O", "18f", 0.0971, 0.2079, 0.2499]], "relaxed_in": "rVV10", "starting_structure": "a measured one from the Crystallography Open Database", "before_relaxation": {"space_group": "R-3", "cell": {"a": 14.318, "c": 9.576}, "sites": [["Li", "18f", 0.0194, 0.2117, 0.4139], ["Li", "18f", 0.0242, 0.2136, 0.0851], ["Mo", "18f", 0.0193, 0.2151, 0.7494], ["O", "18f", 0.0019, 0.3283, 0.7487], ["O", "18f", 0.0875, 0.2138, 0.5965], ["O", "18f", 0.0889, 0.2145, 0.9019], ["O", "18f", 0.0996, 0.2098, 0.2502]]}}, "measured": ["Measured at 150 K: a = 14.318 Å and c = 9.576 Å (Yip et al., Dalton Transactions, 2009; COD 7024042). The relaxed volume is 0.8% larger. In the measured cell, the relaxed fractional coordinates put every atom within 0.04 Å of its measured place."], "notes_on_the_results": {"notes": ["Relaxed Li₂MoO₄: space group R-3, 42 atoms in the primitive cell, 13.60 Å³ per atom, 3.03 g/cm³", "Neighbours: Li1 and Li2 have 4 O at 1.93 to 1.98 Å [LiO₄ tetrahedron, angles 100 to 116°]. Mo has 4 O (3 at 1.79 and 1 at 1.80 Å) [MoO₄ tetrahedron]. O1, O2, O3 and O4 have 1 Mo at 1.79 to 1.80 Å and 2 Li at 1.93 to 1.98 Å. The shortest Li–Li distance is 3.16 Å and Li–Mo 3.21 Å.", "Formation energy: −2.341 eV per atom, from bcc Li (space group Im-3m), bcc Mo (space group Im-3m) and O₂ molecules.", "Magnetism: no moments survive from a start with parallel spins.", "Band gap (rVV10): 4.20 eV, indirect, from a point near k = (0, 0, 0.12) to a point near the zone-boundary point k = (1, 0, 0). The least direct gap is 4.24 eV, at a point near k = (0.83, −0.82, 0.04). Here k is in the reciprocal axes of the conventional cell."]}, "run_times": {"this_calculation": ["The learned potential PET-MAD, first guess at the structure, which DFT may not use (42 atoms): 11 s on 4 vCPUs (AMD EPYC).", "VASP, rVV10 single point, 2 runs (42 atoms): 2.6 min (2×2×2 k-mesh, spin-polarised, light settings) and 3.5 min (54 k-points) on 32 vCPUs.", "The learned potential PET-OMat, finite-difference Hessian to precondition DFT's relaxation (42 atoms): 10 s on 4 vCPUs (AMD EPYC).", "VASP, rVV10 relaxation (42 atoms, 2×2×2 k-mesh, 3 steps): 6.2 min on 32 vCPUs (Intel Xeon).", "VASP, rVV10 single point with band energies (42 atoms, 3×3×3 k-mesh, bands at 97 k-points): 19 min on 32 vCPUs (AMD EPYC).", "Together these used 17 vCPU-hours."]}}